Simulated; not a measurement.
{"formula": "KCu2MnCl8", "space_group": "P-1", "property": "effective masses", "method": {"name": "r²SCAN+U+rVV10 without spin–orbit coupling or phonons, as the bare bands' conductivity masses, averaged over each edge's carriers at 300 K", "program": "The DFT code and BoltzTraP2 26.3.1"}, "notes": ["A carrier's mass is the harmonic mean over directions.", "The distance to the next band is the least at one k-point, among the states within 0.1 eV of the edge.", "The moments are held in their order, which a real crystal may have lost at 300 K. Another order, even of nearly the same energy, can halve or double a heavy mass.", "These masses can depend strongly on the U, and with the same U two codes differed by a quarter in one of our tests. Real carriers in such a crystal may hop as small polarons, which are left out.", "The remaining notes are on the crystal's structure and ground state.", "r²SCAN binds monovalent Cu in halides too weakly against divalent Cu and the metal, by 0.3 to 0.5 eV for each Cu atom in our tests against measurement. So it makes the real CuCl, CuBr and CuI unstable, and halides with less Cu too stable.", "r²SCAN+U+rVV10 can choose the wrong magnetic order, or give one to a crystal that really has none."], "caution": "Some of these results are doubtful; see the notes after them.", "structure": {"cell": {"a": 5.793, "b": 6.28, "c": 8.529, "alpha": 71.59, "beta": 77.13, "gamma": 83.62}, "sites": [["K", "1a", 0, 0, 0], ["Cu", "2i", 0.4554, 0.4988, 0.2032], ["Mn", "1g", 0, 0.5, 0.5], ["Cl", "2i", 0.135, 0.5107, 0.7666], ["Cl", "2i", 0.2549, 0.7717, 0.3255], ["Cl", "2i", 0.3023, 0.2389, 0.4532], ["Cl", "2i", 0.5131, 0.7605, 0.943]], "relaxed_in": "r²SCAN+U+rVV10 (U = 1.7 eV on Mn)", "starting_structure": "a calculated one from the Alexandria database"}, "values": {"electron_mass_mₑ": 3.2, "electron_masses_by_direction_mₑ": {"at 11° from [1−10]": 1.4, "at 8° from [11−1]": 4.7, "at 13° from [111]": 26}, "electron_density_of_states_mass_mₑ": 5.0, "effective_density_of_conduction_states_at_300_K_per_cm3": 2.8e+20, "distance_to_the_next_conduction_band_of_its_spin_eV": 0.09, "hole_mass_mₑ": 3.5, "hole_masses_by_direction_mₑ": {"at 6° from [101]": 1.4, "at 20° from [1−1−1]": 10, "at 25° from [11−1]": 29}, "hole_density_of_states_mass_mₑ": 5.6, "effective_density_of_valence_states_at_300_K_per_cm3": 3.3e+20, "distance_to_the_next_valence_band_of_its_spin_eV": 0.07}, "ground_state": {"method": "r²SCAN+U+rVV10", "program": "dft", "energy_above_hull_meV_per_atom": 58, "magnetic_order": "antiferromagnetic"}, "notes_on_the_results": {"notes": ["The gap of these bands, 0.42 eV, is well under HSE06's, 1.62, but HSE06 can overstate the gaps of such compounds, so either may be the nearer.", "The real crystal may be a metal, without these band edges.", "The magnetic cell is twice as large as the crystal's primitive cell. That folds the bands, so the next band can be the same one, brought from another wavevector.", "The remaining notes are on the crystal's structure and ground state.", "The crystal's relaxation moved far from the starting structure.", "The crystal has moments on Cu, which has no U, and in our tests on such compounds the gap in r²SCAN+U+rVV10 was typically a third of HSE06's."], "on_the_method": {"known_error": "We have no test on magnets or on bands as narrow as its electrons' and holes', whose masses depend strongly on the functional and the U, and whose real carriers often hop as small polarons."}}, "run_times": {"this_property": ["r²SCAN+U+rVV10 single point with band energies, 6 runs (24 atoms, 80 k-points, spin-polarised): from 84 s (bands at 1 k-point) to 3.2 min (bands at 296 k-points) on 16 vCPUs (Intel Xeon), summing to 15 min.", "BoltzTraP2, band interpolation and Boltzmann transport (24 atoms, 14 bands, 572 irreducible k-points): 6 s on 4 vCPUs (Intel Xeon).", "Together these used 3.9 vCPU-hours."]}}